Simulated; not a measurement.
{"formula": "SiO2", "space_group": "C222_1", "property": "point defect", "of": {"defect": "B on Si's site"}, "method": {"name": "HSE06 supercell at one k-point, with the atoms held where r²SCAN left them after a search in PBEsol, and corrected for its size", "program": "VASP 6.6.1, with our DFT code for the band gap and the permittivities, and pydefect 0.10.1 for the correction", "known_error": "Only two deep acceptors' levels were checked, which were 0.06 and 0.13 eV deeper than measured; it binds localised holes less deeply than our study in r²SCAN, by up to 2 eV in the widest gaps."}, "notes": ["Charges from +1 to −1 were calculated, in a supercell of 48 atoms whose images lie 9.6 Å apart. There, at one mean-value k-point, away from Γ, VASP relaxed eleven defect structures with PBEsol, and then, with r²SCAN, the best at each charge that the defect held. A relaxation stops, often at its first step in the second functional, once it is predicted to gain under 4 meV more in the first or 8 meV in the second, and that gain is counted. One that runs out of steps may have up to 50 meV left. The size correction (after Kumagai and Oba) uses a static permittivity of 3.8 to 3.9 by axis. Of two sites it is on the one that is lowest at a charge of −1, by 0.06 eV in PBEsol. Its other charges were started only there, and on another site its levels may differ.", "Each charge's spin was chosen at a k-point that splits degenerate levels, and in PBEsol unless another came close there, so a higher one may be the true one. Only the nearest neighbours are listed, so longer bonds may be left out.", "The remaining notes are on the crystal's structure and ground state.", "The gap in r²SCAN is typically 20 to 30% too narrow, by our tests."], "caution": "Some of these results are doubtful; see the notes after them.", "structure": {"cell": {"a": 4.933, "b": 8.82, "c": 8.209}, "sites": [["Si", "8c", 0.0906, 0.1639, 0.4372], ["O", "4a", 0.809, 0, 0], ["O", "4b", 0, 0.1542, 0.25], ["O", "8c", 0.161, 0.2181, 0.9515]], "relaxed_in": "r²SCAN", "starting_structure": "a calculated one from the Materials Project"}, "values": {"host_band_gap_eV": 7.49, "stable_charges": [1, 0, -1], "further_charges_may_be_stable": true, "transition_levels": [{"charges": "+1/0", "above_valence_band_eV": 0.0, "below_conduction_band_eV": 7.49}, {"charges": "0/-1", "above_valence_band_eV": 1.88, "below_conduction_band_eV": 5.61}]}, "ground_state": {"method": "r²SCAN", "program": "our DFT code", "energy_above_hull_meV_per_atom": 9, "magnetic_order": "none"}, "notes_on_the_results": {"notes": ["VASP then ran HSE06 on three of the defect's structures and on the perfect cell, with the atoms held. Those are the states that were stable in r²SCAN or might become so, and the hybrid hasn't tested any other charge. The valence-band top is the perfect cell's highest level, moved by r²SCAN's step from its k-point to the true top, and the gap of 7.5 eV is HSE06's by our DFT code.", "As the Fermi level rises through the gap, the defect's charge goes from +1 to 0, then −1. (+1/0) lies 0.00 eV above the valence-band top and 7.49 eV below the conduction-band bottom. (0/−1) lies 1.88 eV above the valence-band top and 5.61 eV below the conduction-band bottom.", "Counting from the valence-band top, the study from r²SCAN's energies, in the same gap, has (0/−1) at 3.11 eV. That study's energy at a charge of 0 isn't plain r²SCAN's, whose self-interaction tends to spread a carrier. The trapped hole's energy is taken from its orbital, as calculated in the same structure without that carrier.", "At a charge of −1, it has 4 O at 1.46 Å, where Si had 4 O at 1.61 Å. At a charge of 0, with one unpaired electron and 85% of the atoms' spin on two O, it has 4 O at 1.42 to 1.50 Å, where Si had 4 O at 1.61 Å. At a charge of +1, with two unpaired electrons and 75% of the atoms' spin on four O, it has 4 O at 1.45 Å, where Si had 4 O at 1.61 Å, and lies 0.3 Å off the site.", "At a charge of +1, HSE06 leaves a force of 1.1 eV/Å, net of any in the perfect cell, on an atom, so that state might gain up to some tenths of an eV by relaxing. With self-interaction taken out, the study in r²SCAN traps a hole 3.11 eV from the valence-band top, at a charge of 0. Methods can differ by half an eV or more on such a carrier, even on one structure.", "At a charge of +1 at least one starting structure didn't settle, or rearranged the whole cell, and is left out.", "No starting structure put a second hole into the first one's distortion, so a state with two may lie lower than any here, which would deepen its level or add one.", "The level (+1/0) lies so near the valence-band top that the charge +1 may not be stable. In the study in r²SCAN, the last hole at a charge of +1 is bound hardly more deeply, if at all, than one that traps itself in the perfect crystal, which gains 0.66 eV with its self-interaction avoided. So it may belong or pass to the host, and that charge may not be stable. HSE06 often makes so wide a gap too narrow, by a few tenths of an eV or, in the widest, by over 2 eV, so levels may lie further from one edge or both than is given, and one just inside the true gap may be missed.", "The remaining notes are on the crystal's structure and ground state.", "The crystal's relaxation began in space group P2_1 with 12 atoms in the primitive cell, and ended within 0.03 Å of the higher symmetry of space group C222_1.", "The crystal lies 9 meV per atom above another structure of this formula, a measured one (COD 9005017) in space group P3_221."]}, "run_times": {"this_property": ["Our DFT code, r²SCAN single point, 2 runs (12 atoms): 14 s (48 k-points) and 34 s (256 k-points) on 4 vCPUs (AMD EPYC).", "Our DFT code, HSE06 single point with band energies (12 atoms, 32 k-points, bands at 1 k-point): 30 s on 16 vCPUs (AMD EPYC).", "Our DFT code, r²SCAN single point with band energies (12 atoms, 108 k-points, bands at 4 k-points): 21 s on 4 vCPUs (AMD EPYC).", "Our DFT code, r²SCAN DFPT Γ-point phonons, permittivity and Born charges with their ground state (12 atoms, 48 k-points, further k-points of its own for the field's response): 19 s on 16 vCPUs (AMD EPYC).", "pydefect, finite-size charge corrections, 22 runs: 2 to 3 s each on 4 vCPUs (AMD EPYC), summing to 50 s.", "Its runs, timed or not, include those on the perfect crystal, and the semilocal search for the defect's structures."]}}